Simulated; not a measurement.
{"formula": "Ta6VW5", "space_group": "Immm", "property": "electric field gradients and quadrupole couplings", "method": {"name": "r²SCAN", "program": "dft", "known_error": "In our tests on 74 crystals, none a known magnet or with a U, 83 quadrupole couplings lay typically 10% from the measured ones, but small ones can be far off, and in four salts with nearly degenerate d orbitals Fe's Mössbauer splittings were mostly 1.6 to 3 times too large."}, "notes": ["The gradients are for atoms at rest. Vzz is the tensor's principal value of largest size. A coupling is the size of eQVzz/h, for the isotope's tabulated quadrupole moment Q (Stone, IAEA, INDC(NDS)-0833, 2021). A site's number counts its element's sites in the structure's order.", "Spin–orbit coupling is left out, which can move the gradients at and beside Ta and W. In our tests it moved some heavy elements' by next to nothing, and Bi's in Bi₂Se₃ by over half.", "We haven't compared a gradient at W1 and W3 with measurement, so the known error doesn't cover it.", "The gradients are those of the magnetic state, whose order, uneven filling of the orbitals or slight distortion can give a site a gradient or an asymmetry that the structure's symmetry forbids. Where it makes a site's atoms differ, the largest is given. An NQR line leaves out the hyperfine field of that order, which would split it.", "The remaining notes are on the crystal's structure and ground state.", "r²SCAN can give a metal moments that are too large, or that the real one lacks, and can choose the wrong order."], "caution": "Some of these results are doubtful; see the notes after them.", "values": {"sites": {"Ta1": {"Vzz_1e21_V_per_m2": 5.94, "asymmetry": 0.81, "isotope": "181Ta", "quadrupole_coupling_size_MHz": 455, "highest_NQR_line_MHz": 90.6}, "Ta2": {"Vzz_1e21_V_per_m2": 5.9, "asymmetry": 0.21, "isotope": "181Ta", "quadrupole_coupling_size_MHz": 452, "highest_NQR_line_MHz": 96.5}, "V": {"Vzz_1e21_V_per_m2": 0.33, "asymmetry": 0.59, "Vzz_axis": "along b", "isotope": "51V", "quadrupole_coupling_size_MHz": 0.413, "highest_NQR_line_MHz": 0.085}, "W1": {"Vzz_1e21_V_per_m2": 1.81, "asymmetry": 0.17}, "W2": {"Vzz_1e21_V_per_m2": null}, "W3": {"Vzz_1e21_V_per_m2": -1.36, "asymmetry": 0.26}}}, "structure": {"cell": {"a": 4.559, "b": 6.438, "c": 13.674}, "sites": [["Ta", "4g", 0, 0.2511, 0], ["Ta", "8l", 0, 0.2496, 0.3332], ["V", "2b", 0, 0.5, 0.5], ["W", "2c", 0.5, 0.5, 0], ["W", "4i", 0, 0, 0.1643], ["W", "4j", 0.5, 0, 0.3331]], "relaxed_in": "r²SCAN", "starting_structure": "a calculated one from the Alexandria database"}, "ground_state": {"method": "r²SCAN", "program": "dft", "energy_above_hull_meV_per_atom": 21, "magnetic_order": "antiferromagnetic"}, "notes_on_the_results": {"notes": ["In 10²¹ V/m², Vzz comes out as −0.57 (asymmetry 0.20) at W2. That isn't given as a value, since it changes much with the k-points.", "At V, a coarser mesh of k-points changes the gradient by 11%.", "By Löwdin's projections, V's d orbitals hold 3.84 electrons, and dxy + dx²−y² − (dxz + dyz)/2 − dz² is −0.01, with z along the axis of Vzz. These counts move charge from anions to cations, so they compare only between sites with like neighbours, and to about 0.03 electron. A positive imbalance makes Vzz more positive, but uneven p orbitals, which aren't counted, often outweigh it.", "At Ta1, Ta2, W1 and W3, a coarser mesh of k-points may change the gradient by up to a quarter, or by 0.04 × 10²¹ V/m² where it is small.", "Where the asymmetry is near 1, Vzz's sign and axis say little."]}, "run_times": {"this_property": ["r²SCAN single point with electric field gradients, 2 runs (24 atoms, spin-polarised): 75 s (240 k-points) and 2.4 min (8×8×8 k-mesh) on 16 vCPUs (AMD EPYC).", "r²SCAN single point (24 atoms, 256 k-points, spin-polarised): 7.6 min on 16 vCPUs (AMD EPYC).", "Together these used 3.0 vCPU-hours."]}}